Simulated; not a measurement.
{"step": "SiCl* + H* → HCl* + Si*", "face": "tetragonal MoSi₂(112)", "about": "Part of a network of reactions for the thermal atomic layer deposition of MoSi2 on itself. The slab was cut from the crystal at rev-vdW-DF2's lattice (a = 3.215, c = 7.867 Å), and is 8.3 Å thick, with its lowest 57% of atoms held and Si outermost. In rev-vdW-DF2 it had the lowest surface energy of 19 endings of 9 low-index faces that aren't polar, each in its smallest cell, at chemical potentials midway between those of the film's equilibria with its two neighbouring solids. In rev-vdW-DF2's tests of this slab with Cl, CO and an adatom, a finer k-mesh than the energies' moved an energy of adsorption by up to 0.02 eV (1.8%), a wider cell (where the site was the same) by 0.03 eV (2.3%), and more held layers by 0.09 eV (7.4%), where the percentages are of those energies' mean size. Its outer atoms shift off their symmetric places, in patterns that lie within 0.02 eV a cell of one another. The film is taken to be this form of the crystal, though it may grow in another, or be amorphous.", "method": "Plane-wave PAW DFT in our DFT code. rev-vdW-DF2 made the structures and vibrations, from starts that learned potentials proposed, and r²SCAN+rVV10, optB88-vdW and RPBE are single points on those structures. optB88-vdW is close kin to rev-vdW-DF2, so their agreement shows little, and RPBE has no dispersion, so it binds large fragments too weakly. A star marks what is adsorbed. Each fragment is alone in its cell on a clean face, where a film that grows is crowded and rough. Energies are electronic, with no zero-point energy unless they say so. The slab is Mo24Si60, with its lowest 48 atoms held, in a cell of 1.24 nm² by 25 Å, with a dipole correction. Its k-mesh is 2×2 shifted for structures and 3×3 for energies, which are extrapolated from a Gaussian smearing of 0.2 eV. Each energy had a search for lower electronic states. rev-vdW-DF2's also tested for a magnet, and the other methods have spin only where it found one. Wavenumbers are with the slab held still, so by the reduced mass the stretch of a bond to one of its atoms is too low, by up to about half where that atom is much the lighter. Reactants and products are each at their lowest found, and apart, from runs that aren't among those timed here. Atoms count as bonded within 1.22 times the sum of their covalent radii plus 0.1 Å, and hollows of different stacking aren't told apart.", "search": "The learned potential PET-MAD began 18 scans and 40 guesses with the bonds half made, and refined the lowest, which it also tried at 24 other places. Another learned potential climbed from 32 copies of the lowest tops. DFT tried 3 of the lowest paths, and a lower one may exist. Moves between sites and conformers are taken to be faster than the step. One calculator jumped between all these structures, which is the likely cause of any warning on its trajectory's energy.", "known_errors": ["Against 15 barriers of small molecules on Ru, Rh, Ir and NiAl, derived from measurements (three are those of functionals that match molecular beams, one of them RPBE), the mean absolute error was 0.41 eV (46% of the mean size) in rev-vdW-DF2, 0.50 (55%) in r²SCAN+rVV10, 0.35 (39%) in optB88-vdW and 0.16 (18%) in RPBE. On average rev-vdW-DF2 put the 7 from the gas 0.56 eV (77%) too low, the 5 splittings on the surface 0.29 eV (31%) too low and the 3 recombinations 0.28 eV (22%) too high. In rev-vdW-DF2, 29 differences between them of over 0.2 eV (0.87 on average) were 58% off, and 86% had the right sign. So rev-vdW-DF2 missed our pass mark (0.2 eV and 25%, with differences under 50% off and 85% right in sign). RPBE met it. Trends between faces are barely tested. No measured case had a halogen, a precursor or a large ligand, or was on Mo or a silicide.", "A random 162 steps were searched again on PET-MAD alone, about three times as hard and from another seed. In rev-vdW-DF2 its top was over 0.1 eV lower (about 14% of a typical barrier) in 24, and that much higher in 11. Only 10 of the lower ones were converged saddles that lead to the products, and those were at most 0.5 eV lower.", "As a test of the program alone, VASP made r²SCAN+rVV10 single points on the same structures for 1099 steps of smaller fragments without spin. Its barriers differed from our DFT code's by a mean 0.004 eV (0.6% of their mean size), and by at most 0.03."], "outcome": "The top is a saddle that was converged on DFT's forces, with a negative curvature along its mode. DFT relaxations from its two sides gave the structures before and after it. Those could stop at 0.05 eV/Å, so either may be a shelf and no true minimum.", "top_above_the_reactants_eV": {"rev-vdW-DF2": 1.51, "r²SCAN+rVV10": 1.8, "optB88-vdW": 1.54, "RPBE": 1.46, "range": "0.34 eV, 22% of their mean size (0.29 eV without RPBE)"}, "reaction_energy_eV": {"rev-vdW-DF2": 1.16, "r²SCAN+rVV10": 1.39, "optB88-vdW": 1.19, "RPBE": 1.12, "range": "0.27 eV, 22% of their mean size (0.23 eV without RPBE)", "signs": "agree"}, "rates": {"about": "By transition-state theory, at kT/h over the highest in free energy of the top and the two sides, with no tunnelling, diffusion or count of equivalent paths. Where two fragments meet, a constant is per site, and is to be multiplied by both coverages. The adsorbate's atoms vibrate harmonically on a rigid slab, with imaginary modes and those under 50 cm⁻¹ raised to that, which understates the entropy of what is loosely bound.", "°C": [200, 300, 400], "forward": {"rev-vdW-DF2_zero_point_change_to_the_top_eV": -0.11, "rev-vdW-DF2_prefactor_over_the_top_at_300_°C_per_s": "1.4e+13", "log10_rate_constant_per_s": {"rev-vdW-DF2": [-1.8, 0.8, 2.7], "r²SCAN+rVV10": [-4.9, -1.7, 0.5], "optB88-vdW": [-2.1, 0.6, 2.6], "RPBE": [-1.3, 1.3, 3.1], "range": [3.6, 3.0, 2.6], "range_without_RPBE": [3.1, 2.5, 2.2]}}, "backward": {"rev-vdW-DF2_zero_point_change_to_the_top_eV": -0.08, "rev-vdW-DF2_prefactor_over_the_top_at_300_°C_per_s": "6.8e+11", "log10_rate_constant_per_s": {"rev-vdW-DF2": [9.0, 9.5, 9.9], "r²SCAN+rVV10": [8.3, 8.9, 9.3], "optB88-vdW": [9.0, 9.5, 9.8], "RPBE": [9.0, 9.5, 9.9], "range": [0.7, 0.6, 0.6], "range_without_RPBE": [0.7, 0.6, 0.6]}}}, "in_rev-vdW-DF2": {"apart": {"SiCl*": "Si to 1 Mo and 4 Si", "H*": "H to 1 Si", "HCl*": "no bond to the slab", "Si*": "Si to 1 Mo and 4 Si"}, "along_the_path": {"before": {"eV_against_the_top_on_the_structures_mesh": -1.53, "parting_Si1–Cl2_Å": 2.1, "forming_Cl2–H3_Å": 3.12, "bonded": "Si to 2 Mo and 4 Si; H to 1 Si"}, "top": {"eV_against_the_top_on_the_structures_mesh": 0.0, "parting_Si1–Cl2_Å": 2.88, "forming_Cl2–H3_Å": 1.61, "bonded": "Si to 1 Mo and 4 Si; H to 1 Si"}, "after": {"eV_against_the_top_on_the_structures_mesh": -0.24, "parting_Si1–Cl2_Å": 4.3, "forming_Cl2–H3_Å": 1.32, "bonded": "Si to 1 Mo and 4 Si"}}, "at_the_top": {"bonds_to_the_slab_Å": {"Si1–Si(s)": [2.49, 2.5, 2.54, 2.61], "Si1–Mo(s)": [2.98], "H3–Si(s)": [1.74]}, "own_bonds_Å": {"Cl2–H3": 1.61}, "bader_charge_e": -0.3, "bader_charges_e": {"Si1": 0.14, "Cl2": -0.46, "H3": 0.02}, "work_function_eV": {"clean": 4.58, "with_it": 5.29}, "d_band_centre_of_the_bonded_atoms_when_clean_eV": -0.28, "largest_move_of_a_slab_atom_Å": 0.61, "wavenumbers_cm-1": "663i 26 99 163 184 247 275 640 824", "structure_Å": "Si1 0.00 0.00 0.75; Cl2 -1.72 0.19 3.05; H3 -2.45 0.94 1.82; Si(s) -0.25 0.24 -1.77; Mo(s) 2.20 -0.55 -1.18; Si(s) -1.86 -1.36 -0.47; Si(s) 1.33 1.80 -0.34; Si(s) 0.76 -2.28 0.07; Si(s) -2.86 1.35 0.17"}}, "doubts": ["Some of these results are doubtful; see the notes after them."], "notes_on_the_results": {"doubts": ["SiCl* moves distant atoms of the slab by up to 0.44 Å, so its energy may include a change of the face itself.", "The top moves distant atoms of the slab by up to 0.43 Å, so its energy may include a change of the face itself."]}, "run_times": ["a search for a fragment's poses with the learned potential PET-MAD (86 atoms): 157 s on 16 vCPUs (AMD EPYC).", "a search for a step's saddles with the learned potential PET-MAD (87 atoms): 1,645 s on 16 vCPUs (AMD EPYC).", "rev-vdW-DF2 search for a saddle and its ends in our DFT code, with the learned potential PET-MAD choosing the steps, 2 runs (87 atoms): 479 to 1,175 s each on 16 vCPUs (AMD EPYC).", "rev-vdW-DF2 relaxation of a slab in our DFT code (84 atoms): 23 s on 16 vCPUs (AMD EPYC).", "rev-vdW-DF2 single point on a slab in our DFT code, with a search for lower electronic states, 3 runs (84 to 87 atoms): 16 to 282 s each on 16 vCPUs (AMD EPYC).", "r²SCAN+rVV10 single point on a slab in our DFT code, with a search for lower electronic states, 2 runs (84 to 87 atoms): 92 to 158 s each on 16 vCPUs (AMD EPYC).", "optB88-vdW single point on a slab in our DFT code, with a search for lower electronic states, 2 runs (84 to 87 atoms): 29 to 63 s each on 16 vCPUs (AMD EPYC).", "RPBE single point on a slab in our DFT code, with a search for lower electronic states, 2 runs (84 to 87 atoms): 41 s each on 16 vCPUs (AMD EPYC).", "searches for saddles and their ends with a learned potential, and not DFT (87 atoms): 12 s on one shared H100.", "rev-vdW-DF2 force constants of an adsorbate by finite differences in our DFT code (87 atoms): 246 s on 16 vCPUs (AMD EPYC)."]}